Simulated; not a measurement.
{"formula": "Rb5AsSe4Cl2", "space_group": "Amm2", "property": "orbital make-up of the electronic states", "method": {"name": "r²SCAN+rVV10, with Löwdin's projections of the states", "program": "our DFT code", "known_error": "In our tests on 61 crystals, our DFT code and VASP agreed within 0.05 eV on a centre and 1 point on a share nine times in ten, but another choice of orbitals often changes a share by 10 to 60% of itself, and typically moves a centre by 0.1 eV, or by 0.3 for an early metal's d and 0.7 for a metal's p."}, "notes": ["Our DFT code projects the states on free atoms' orbitals, made orthogonal by Löwdin's method, and our own script averages over energy, so counts and shares are approximate.", "A shell's centre is the mean energy of the middle 80% of its filled states, over all its element's atoms, and its marks are the means around their 10% and 90% points. Its count includes its share of the bonds, so a formally empty shell has one too.", "Energies are from the valence-band top, and states are counted down to −17 eV. A shell may have gaps between its marks, so its centre is a mean and needn't be a level. Weight in a distant band can pull a mark far out, and the centre too.", "The shares of the highest filled and the lowest empty state are means over any states that are degenerate with them. Those within 0.3 eV can differ, since a flatter band nearby can outweigh that state.", "The rest of the states lies in shells that aren't named, such as most elements' outer s, or in no orbital, as between the atoms. Most metals' empty p shells aren't projected on, so their neighbours' counts and shares take in part of that weight.", "These states are calculated without spin–orbit coupling, which would split Rb 4p and Se 4p.", "The remaining notes are on the crystal's structure and ground state.", "The gap in r²SCAN+rVV10 is typically 20 to 30% too narrow, by our tests."], "structure": {"cell": {"a": 10.095, "b": 10.965, "c": 7.956}, "sites": [["Rb", "2a", 0, 0, 0], ["Rb", "8f", 0.2514, 0.1924, 0.497], ["As", "2b", 0.5, 0, 0.0269], ["Se", "4c", 0.3117, 0, 0.857], ["Se", "4e", 0.5, 0.1699, 0.199], ["Cl", "4d", 0, 0.2401, 0.2465]], "relaxed_in": "r²SCAN+rVV10", "starting_structure": "a calculated one from the Alexandria database"}, "values": {"filled_shells": {"Rb 4p": {"electrons_per_atom": 6.0, "centre_eV": -10.62, "lower_mark_eV": -10.8, "upper_mark_eV": -10.5}, "As 4s": {"electrons_per_atom": 1.5, "centre_eV": -12.2, "lower_mark_eV": -14.5, "upper_mark_eV": -8.5}, "As 4p": {"electrons_per_atom": 2.8, "centre_eV": null, "lower_mark_eV": null, "upper_mark_eV": -3.7}, "Se 4p": {"electrons_per_atom": 4.8, "centre_eV": -1.34, "lower_mark_eV": null, "upper_mark_eV": -0.3}, "Cl 3p": {"electrons_per_atom": 5.8, "centre_eV": -2.6, "lower_mark_eV": -2.8, "upper_mark_eV": -2.2}}, "shares_within_0.3_eV_of_the_valence_band_top_percent": {"Se 4p": 97, "the rest": 2}, "shares_within_0.3_eV_of_the_conduction_band_bottom_percent": {"Se 4p": 65, "As 4s": 23, "the rest": 11}, "shares_of_the_highest_filled_state_percent": {"Se 4p": 98, "the rest": 2}, "shares_of_the_lowest_empty_state_percent": {"Se 4p": 65, "As 4s": 23, "Cl 3p": 1, "the rest": 12}}, "ground_state": {"method": "r²SCAN+rVV10", "program": "our DFT code", "energy_above_hull_meV_per_atom": 71, "magnetic_order": "none"}, "notes_on_the_results": {"notes": ["Part of As 4p lies far down, among the s bands, which pull its lower mark down to −12.1 eV, and can pull its centre too, which comes out at −5.55 eV, so neither is given as a value.", "Part of Se 4p lies far down, among the s bands, which pull its lower mark down to −4.4 eV, so that isn't given as a value.", "The highest energy at which Rb 4p holds most of the states is −10.36 eV, and the next band begins 1.75 eV above that."]}, "run_times": {"this_property": ["Our DFT code, r²SCAN+rVV10 single point with density of states (12 atoms, 48 k-points, 486-point k-mesh for the density of states): 2.0 min on 16 vCPUs (Intel Xeon)."]}}